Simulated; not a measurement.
{"material": "amorphous Si₆₀Y₂₃Zr₁₇ oxynitride with 29% N", "family": "silicate glasses and oxynitrides", "design": {"base": "Si", "second": "Y", "second_percent": 23, "third": "Zr", "third_percent": 17, "fourth": null, "fourth_percent": 0, "nitrogen": 29}, "nominal_atomic_percent": {"N": 18.04, "O": 44.17, "Si": 22.67, "Y": 8.69, "Zr": 6.42}, "method": "One cell of this glass, which learned potentials quenched from the melt and DFT then relaxed. One cell's values scatter about the glass's. Springs kept the hot anions from pairing. So fast a quench leaves more disorder than a real glass has, and the composition may really crystallise or unmix. VASP then calculated the cells in r²SCAN+rVV10 at one k-point, without spin. A cell counts as relaxed if no force is over 0.15 eV/Å. A learned potential proposes how the ions follow a strain or a field, and directions in which it slides are pinned. That can leave one cell's modulus a fifth too high. The moduli are Voigt's averages, an upper bound. Neighbours are counted within 1.32 times the cation's usual distance to its three nearest anions, and their means are over the cations. The mean bond length averages each kind of bond's median. The formation energy is from the elements' crystals and molecules, whose runs had their own cutoff and k-meshes, with no correction. The electrons' responses are plain r²SCAN's. The spectrum is of independent electrons on a finer mesh, with the empty bands raised by HSE06's shift. Tauc's line is fitted where α is 30,000 to 200,000 per cm, and no gap is given where it ends well below the cells' lowest transitions. The index is at 633 nm, from ε∞ in a finite field, with that spectrum's dispersion.", "check_against_measurements": {"summary": "Against measurements on dense films and bulk glasses of oxides and oxynitrides, this method's mean error, and its root-mean-square error in a change, were: density 1% low and 5% (45 cases); Young's modulus 18% low and 21% (29 cases); index 1% high and 3% (34 cases); dielectric constant κ 3% low and 37% (76 cases); Tauc gap 13% low and 23% (31 cases, and 1 with no value). Over amorphous materials of all sorts, they were 1% high and 2% for 50 bond lengths, and 1% high and 13% for 53 coordination numbers. No formation energy or thermal conductivity was compared.", "properties": {"density": {"bar": "met", "least_change_taken_as_resolved": "12%"}, "Young's modulus": {"bar": "missed, with an error in a change of 21% (23% among films), against a bar of 11% and 64% for predicting no change", "least_change_taken_as_resolved": "26%"}, "refractive index": {"bar": "missed, with an error in a change of 4.1% among films, against a bar of 3.5% and 19% for predicting no change", "least_change_taken_as_resolved": "7%"}, "dielectric constant κ": {"bar": "missed, with an error in a change of 37% (45% among films), against a bar of 15% and 90% for predicting no change", "least_change_taken_as_resolved": "57%"}, "Tauc gap": {"bar": "missed, with an error in a change of 23%, against a bar of 9% and 39% for predicting no change", "least_change_taken_as_resolved": "26%"}, "mean bond length": {"bar": "missed, with an error in a change of 2.7% among films, against a bar of 2% and 22% for predicting no change", "least_change_taken_as_resolved": "4%"}, "mean coordination number": {"bar": "missed, with an error in a change of 13% (15% among films), against a bar of 10% and 69% for predicting no change", "least_change_taken_as_resolved": "17%"}}}, "atoms_in_the_cell": {"N": 19, "O": 45, "Si": 23, "Y": 9, "Zr": 7}, "density_g_per_cm3": 3.96, "youngs_modulus_gpa": 126.236, "mean_coordination": 5.026, "mean_bond_length_angstrom": 1.991, "formation_energy_ev_per_atom": -2.662, "static_dielectric_constant": 12.975, "refractive_index": 1.955, "tauc_gap_ev": 4.093, "bulk_modulus_gpa": 105.966, "shear_modulus_gpa": 48.498, "electronic_dielectric_constant": 3.702, "hse06_gap_between_levels_at_gamma_ev": 4.03, "failures": [], "structure_from_the_learned_potential": {"cubic_cell_side_angstrom": 10.929, "positions_angstrom": {"N": [[9.465, 4.994, 5.152], [0.74, 2.454, 7.594], [6.198, 8.413, 4.273], [0.971, 4.889, 0.583], [1.802, 3.46, 3.141], [9.728, 0.834, 6.503], [5.209, 6.451, 2.478], [2.246, 7.2, 2.221], [3.689, 5.106, 1.202], [9.491, 1.358, 1.571], [7.464, 8.177, 6.574], [3.374, 6.046, 4.469], [1.546, 8.545, 4.624], [0.979, 2.117, 0.822], [8.508, 10.208, 4.52], [4.475, 8.617, 8.683], [4.13, 9.224, 2.337], [9.571, 3.333, 9.713], [5.069, 1.484, 8.33]], "O": [[6.662, 3.747, 8.269], [9.985, 7.237, 7.007], [7.391, 2.503, 5.912], [7.316, 1.644, 2.824], [0.858, 6.092, 5.525], [7.86, 1.387, 8.281], [7.933, 5.833, 7.93], [2.866, 6.303, 9.758], [2.751, 3.616, 10.01], [2.72, 7.356, 6.789], [0.328, 4.994, 8.204], [10.003, 9.526, 1.996], [0.171, 0.018, 4.178], [9.527, 1.991, 4.163], [5.692, 10.764, 3.184], [8.57, 8.077, 9.133], [1.244, 10.728, 6.964], [5.322, 3.828, 5.414], [3.311, 1.257, 5.818], [7.103, 5.829, 4.408], [3.507, 2.24, 1.163], [4.513, 2.438, 3.345], [5.272, 6.879, 10.633], [9.119, 5.838, 10.879], [9.827, 7.409, 4.263], [2.883, 4.213, 6.355], [5.234, 5.9, 6.569], [10.532, 0.476, 9.093], [7.872, 3.878, 2.509], [9.29, 3.428, 7.178], [2.62, 1.066, 9.724], [7.041, 2.372, 10.388], [10.215, 3.817, 2.463], [6.355, 4.685, 0.436], [7.773, 7.039, 2.322], [5.213, 0.36, 0.552], [6.621, 9.177, 1.27], [10.39, 6.598, 1.92], [6.208, 10.439, 5.952], [3.926, 9.581, 5.094], [0.255, 7.29, 10.337], [1.504, 9.629, 1.647], [8.39, 10.45, 10.858], [3.242, 8.665, 10.906], [2.332, 0.801, 3.172]], "Si": [[2.552, 5.049, 10.857], [3.498, 6.14, 2.717], [0.151, 0.823, 7.608], [9.637, 0.44, 4.862], [10.541, 3.557, 8.327], [5.263, 5.78, 0.907], [4.173, 4.978, 5.686], [6.527, 6.995, 3.392], [4.018, 7.61, 9.884], [2.785, 8.63, 1.546], [8.818, 2.498, 2.701], [4.908, 9.425, 3.842], [10.703, 6.099, 0.371], [6.467, 2.189, 8.801], [2.413, 2.181, 10.851], [8.403, 7.434, 7.7], [8.554, 1.983, 6.914], [3.002, 2.271, 2.803], [0.757, 3.583, 1.763], [5.37, 10.113, 1.606], [7.331, 9.382, 5.409], [10.148, 6.479, 5.542], [2.197, 7.13, 5.269]], "Y": [[8.54, 8.293, 0.259], [0.698, 3.802, 5.282], [5.88, 2.653, 1.516], [1.027, 6.933, 8.294], [5.051, 8.131, 6.667], [3.07, 2.425, 7.703], [8.061, 10.578, 2.316], [4.37, 10.686, 9.515], [5.483, 1.491, 5.158]], "Zr": [[7.153, 4.685, 6.229], [7.947, 4.522, 9.814], [0.348, 8.204, 2.969], [2.106, 10.627, 5.128], [8.939, 5.511, 3.144], [9.143, 1.236, 10.339], [0.407, 0.41, 2.06]]}}, "structure_relaxed_by_dft": {"cubic_cell_side_angstrom": 10.879, "positions_angstrom": {"N": [[9.348, 4.968, 5.145], [0.771, 2.443, 7.618], [6.191, 8.398, 4.233], [0.96, 4.854, 0.562], [1.732, 3.379, 3.13], [9.729, 0.836, 6.507], [5.177, 6.456, 2.436], [2.21, 7.154, 2.198], [3.675, 5.077, 1.178], [9.407, 1.339, 1.621], [7.432, 8.118, 6.538], [3.382, 6.012, 4.437], [1.507, 8.482, 4.614], [0.93, 2.091, 0.777], [8.479, 10.183, 4.52], [4.437, 8.565, 8.603], [4.058, 9.201, 2.342], [9.552, 3.347, 9.702], [5.06, 1.497, 8.319]], "O": [[6.664, 3.746, 8.22], [9.973, 7.217, 6.95], [7.406, 2.507, 5.892], [7.253, 1.65, 2.945], [0.821, 6.002, 5.364], [7.856, 1.398, 8.264], [7.925, 5.83, 7.928], [2.852, 6.262, 9.702], [2.727, 3.568, 9.934], [2.659, 7.244, 6.763], [0.365, 5.027, 8.195], [9.923, 9.476, 1.963], [0.184, 0.033, 4.169], [9.524, 2.028, 4.196], [5.625, 10.733, 3.176], [8.642, 8.097, 9.068], [1.278, 10.672, 6.975], [5.329, 3.8, 5.376], [3.335, 1.218, 5.744], [7.047, 5.813, 4.352], [3.462, 2.22, 1.144], [4.483, 2.469, 3.311], [5.275, 6.832, 10.538], [9.089, 5.857, 10.842], [9.72, 7.382, 4.233], [2.866, 4.164, 6.298], [5.212, 5.844, 6.563], [10.496, 0.458, 9.107], [7.792, 3.851, 2.479], [9.318, 3.432, 7.159], [2.61, 0.999, 9.673], [7.034, 2.374, 10.359], [10.131, 3.804, 2.436], [6.344, 4.664, 0.427], [7.74, 7.019, 2.26], [5.192, 0.393, 0.552], [6.544, 9.13, 1.262], [10.362, 6.532, 1.957], [6.167, 10.399, 5.93], [3.891, 9.465, 5.1], [0.288, 7.32, 10.368], [1.465, 9.583, 1.583], [8.293, 10.43, 10.807], [3.261, 8.619, 10.846], [2.345, 0.755, 3.142]], "Si": [[2.537, 4.997, 10.783], [3.478, 6.116, 2.683], [0.186, 0.816, 7.63], [9.616, 0.452, 4.873], [10.548, 3.577, 8.336], [5.247, 5.756, 0.885], [4.155, 4.934, 5.648], [6.497, 6.989, 3.34], [4.006, 7.555, 9.811], [2.745, 8.578, 1.518], [8.759, 2.49, 2.736], [4.865, 9.375, 3.835], [10.672, 6.088, 0.394], [6.456, 2.198, 8.773], [2.377, 2.136, 10.775], [8.403, 7.419, 7.662], [8.56, 1.995, 6.905], [2.975, 2.244, 2.785], [0.726, 3.549, 1.735], [5.294, 10.076, 1.595], [7.299, 9.348, 5.396], [10.082, 6.442, 5.494], [2.166, 7.047, 5.231]], "Y": [[8.503, 8.293, 0.252], [0.586, 3.704, 5.266], [5.855, 2.66, 1.516], [1.006, 7.006, 8.308], [5.013, 8.048, 6.617], [3.091, 2.394, 7.63], [7.974, 10.527, 2.333], [4.388, 10.625, 9.46], [5.55, 1.503, 5.04]], "Zr": [[7.142, 4.679, 6.196], [7.927, 4.544, 9.769], [0.314, 8.165, 2.96], [2.111, 10.556, 5.116], [8.869, 5.485, 3.111], [9.093, 1.259, 10.316], [0.406, 0.403, 2.051]]}}, "run_times": ["melt and quench on the learned potential PET-MAD-S 1.6 (with VASP's single points, to correct its pressure), 6 runs (98 to 103 atoms): 4,229 to 4,882 s each on 4 vCPUs (AMD EPYC).", "r²SCAN+rVV10 relaxation in VASP, 6 runs (98 to 103 atoms): 318 to 752 s each on 16 vCPUs (AMD EPYC, Intel Xeon).", "r²SCAN response to a field in VASP, 4 runs (98 to 103 atoms): 1,193 to 1,836 s each on 16 vCPUs (AMD EPYC).", "r²SCAN+rVV10 force constants in VASP, 4 runs (98 to 103 atoms): 366 to 775 s each on 16 vCPUs (AMD EPYC, Intel Xeon).", "r²SCAN+rVV10 elastic constants in VASP, 6 runs (98 to 103 atoms): 511 to 895 s each on 16 vCPUs (AMD EPYC, Intel Xeon).", "HSE06 levels in VASP, 4 runs (98 to 103 atoms): 114 to 324 s each on 16 vCPUs (AMD EPYC, Intel Xeon).", "r²SCAN optical spectrum in VASP, 4 runs (98 to 103 atoms): 349 to 440 s each on 16 vCPUs (AMD EPYC, Intel Xeon)."]}